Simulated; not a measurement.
{"formula": "Sc2MoRu5B2", "space_group": "P4/mbm", "property": "plasma frequency and Fermi velocity", "method": {"name": "r²SCAN", "program": "The DFT code and BoltzTraP2 26.3.1", "known_error": "In our tests on 28 metals, its plasma frequencies missed the measured ones by 13% in the median and were mostly too high, most of all in the magnets Fe and FeSn, at 1.7 and 2.6 times the measured."}, "notes": ["BoltzTraP2 interpolated the bands from 540 irreducible k-points. The sums over the Fermi surface are at 300 K, without spin–orbit coupling. The plasma frequency is Drude's, unscreened. All electrons are taken to have one mean free path λ, which isn't calculated. Correlations that make electrons heavier are left out."], "values": {"plasma_frequency_eV": 3.58, "rms_fermi_velocity_1e5_m_per_s": 3.32, "resistivity_times_mean_free_path_1e-16_ohm_m2": 14.0, "lowest_plasma_frequency_eV": 2.58, "highest_plasma_frequency_eV": 5.01, "resistivity_times_mean_free_path_along_best_axis_1e-16_ohm_m2": 7.59, "resistivity_times_mean_free_path_along_worst_axis_1e-16_ohm_m2": 24.2}, "structure": {"cell": {"a": 9.384, "c": 3.028}, "sites": [["Sc", "4g", 0.1743, 0.6743, 0], ["Mo", "2a", 0, 0, 0], ["Ru", "2c", 0, 0.5, 0.5], ["Ru", "8j", 0.0713, 0.2147, 0.5], ["B", "4g", 0.3791, 0.8791, 0]], "relaxed_in": "r²SCAN", "starting_structure": "a calculated one from the Alexandria database"}, "ground_state": {"method": "r²SCAN", "program": "dft", "energy_above_hull_meV_per_atom": 0, "magnetic_order": "none"}, "notes_on_the_results": {"notes": ["The plasma frequency is 2.58 eV in the ab plane and 5.01 along c, with a root mean square of 3.58. On their own k-mesh, these sums have 0.59 states per eV and atom at the Fermi level.", "The resistivity times λ is 24.2 × 10⁻¹⁶ Ω m² in the ab plane and 7.59 along c, with a harmonic mean of 14.0."]}, "run_times": {"this_property": ["r²SCAN single point with band energies, 7 runs (20 atoms, 162 k-points): from 18 s (bands at 45 k-points) to 95 s (bands at 540 k-points) on 16 vCPUs, summing to 5.0 min.", "BoltzTraP2, band interpolation and Boltzmann transport, 4 runs (20 atoms, 13 bands): from 3 s (45 irreducible k-points) to 9 s (540 irreducible k-points) on 4 vCPUs (AMD EPYC), summing to 22 s.", "Together these used 81 vCPU-minutes."]}}